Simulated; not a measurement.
{"formula": "Cs2PrBiS4", "space_group": "P2/m", "property": "band gap", "method": {"name": "HSE06, without phonons or spin–orbit coupling, but for the values that name the coupling", "program": "Our DFT code (and our DFT code for the ground state's spin–orbit coupling)", "known_error": "In our tests on 56 compounds of Tl, Pb or Bi, HSE06 without spin–orbit coupling missed the measured gap by 0.5 eV on average, and was usually too wide."}, "notes": ["Real 4f levels can lie within the gap, and absorb light below it.", "In our tests on 16 gaps under 4 eV, HSE06 with the coupling was 0.2 eV narrower than measured on average, and it can be 1 eV narrower in an ionic crystal.", "Coordinates of k are in the reciprocal axes of the conventional cell.", "The remaining notes are on the crystal's structure and ground state.", "Pr is calculated as trivalent, with its 4f electrons held in the core, so their moment and levels are left out. Its PAW file is pslibrary's, regenerated with an added f projector that was set by agreement with VASP."], "values": {"band_gap_eV": 2.6, "gap_type": "indirect", "valence_top_at": "zone-boundary point k = (0, 0.5, 0.5)", "conduction_bottom_at": "zone-boundary point k = (0, 0, 0.5)", "least_direct_gap_eV": 2.93, "least_direct_gap_at": "zone-boundary point k = (0.5, 0, 0)", "band_gap_with_spin_orbit_eV": 2.12, "least_direct_gap_with_spin_orbit_eV": 2.39}, "structure": {"cell": {"a": 7.287, "b": 4.201, "c": 8.4, "beta": 106.74}, "sites": [["Cs", "1a", 0, 0, 0], ["Cs", "1e", 0.5, 0.5, 0], ["Pr", "1f", 0, 0.5, 0.5], ["Bi", "1g", 0.5, 0, 0.5], ["S", "2m", 0.2326, 0, 0.6906], ["S", "2n", 0.2718, 0.5, 0.3092]], "relaxed_in": "r²SCAN+rVV10", "starting_structure": "a calculated one from the Alexandria database"}, "ground_state": {"method": "r²SCAN+rVV10", "program": "Our DFT code, and our DFT code for spin–orbit coupling", "energy_above_hull_meV_per_atom": 0, "band_gap_eV": 2.25, "band_gap_with_spin_orbit_eV": 1.77, "magnetic_order_without_4f_moments": "none"}, "notes_on_the_results": {"notes": ["The gap with spin–orbit coupling is HSE06's, less the 0.48 eV that the coupling takes from the gap in r²SCAN+rVV10 on this structure. That is only an estimate. The least direct gap with it is estimated in the same way. HSE06 itself wasn't run with the coupling, which the build that ran it can't add with 4f electrons in the core.", "The remaining notes are on the crystal's structure and ground state.", "The earlier builds can't add it with PAW files that hold 4f electrons in the core. The two runs' gaps are 1.77 eV with the coupling and 2.25 eV without it, and the gap that is given adds that change to the ground state's own."]}, "run_times": {"this_property": ["Our DFT code, HSE06 single point with band energies (8 atoms, 48 k-points, bands at 6 k-points): 1.8 min on 16 vCPUs (Intel Xeon)."]}}